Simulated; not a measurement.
{"formula": "TiCoNiGe", "space_group": "F-43m", "property": "magnetocrystalline anisotropy and orbital moments", "method": {"name": "r²SCAN with spin–orbit coupling, in the projected form, by second variation, summed by tetrahedra", "program": "dft", "known_error": "On 20 ferromagnetic metals in our tests, given their measured structures and orders, it had the measured easy direction for 16 and the anisotropy constant within a factor of two for 10, but another order can reverse its sign. r²SCAN has no unique form for spins that can tilt. On 60 random magnets with small cells, in the DFT code but with smearing, older PAW data and coarser k-meshes, the spin–orbit part in its multicollinear form, which we trust less, differed from the projected form's by a median of 21%, and had the other sign for 6. In the projected form, second variation came within 10% of self-consistent runs for 56 of the 58 of those that had both."}, "notes": ["In the calculated order, spins are opposed in half of the Co–Co pairs at 4.12 Å and in all at 5.83 Å. The real crystal's pattern can be another.", "The anisotropy is for 0 K, and includes the dipolar energy. We haven't tested the orbital moments against measurements.", "The remaining notes are on the crystal's structure and ground state.", "r²SCAN puts the magnetic metals Cr, Fe and Co too low in energy beside many of their compounds, so one that has been made can seem unstable, most of all where that element is among its competing phases.", "r²SCAN can give a metal moments that are too large, or that the real one lacks, and can choose the wrong order."], "caution": "The crystal's structure or ground state is in some doubt; see the notes after the results.", "structure": {"cell": {"a": 5.832}, "sites": [["Ti", "4a", 0, 0, 0], ["Co", "4c", 0.25, 0.25, 0.25], ["Ni", "4d", 0.75, 0.75, 0.75], ["Ge", "4b", 0.5, 0.5, 0.5]], "relaxed_in": "r²SCAN", "starting_structure": "a calculated one from the Open Quantum Materials Database"}, "values": {"anisotropy_constant_MJ_per_m3": -0.34, "anisotropy_energy_meV_per_magnetic_atom": -0.11, "easy_plane_at_right_angles_to": "[1 −1 1]", "direction_is_clear_of_the_k_point_error": true, "orbital_moments_μB": {"spins along [1 −1 1]": {"Co": 0.041, "Ni": 0.009}, "spins along [110]": {"Co": 0.045, "Ni": 0.01}}}, "ground_state": {"method": "r²SCAN", "program": "dft", "energy_above_hull_meV_per_atom": 119, "magnetic_order": "antiferromagnetic"}, "notes_on_the_results": {"notes": ["Spin–orbit coupling is added to the collinear state by second variation. In r²SCAN the spin moments within atomic spheres are Co ±1.34, Ni ±0.22 μB.", "The spins lie in the plane at right angles to [1 −1 1]. Along [1 −1 1] they cost 0.107 meV per magnetic atom more, so K = −0.345 MJ/m³, to within about 0.075 from the k-points and how they are summed. The order has less symmetry than the crystal, and this is for the domain whose spins are reversed by the shortest step along [101] and kept by that along [011].", "In meV per magnetic atom, the energy along [110] less that along [1 −1 1] is made of −0.094 from spin–orbit coupling in second variation with smearing, −0.002 from removing the smearing and −0.011 from the dipolar fields between the atoms (without a sample's shape). Half the change in each element's spin–orbit energy is Ti −0.003, Co −0.054, Ni −0.049, Ge +0.012. That splits what two elements cause together equally between them, and would add up to the first part if second order were exact.", "Orbital moments are means over a site's atoms, projected on orthogonalised (Löwdin) atomic orbitals, in second variation, and positive where parallel to the atom's spin.", "The dipolar part is summed over the spin density of the run without spin–orbit coupling. It leaves out each atom's field on itself, taking an atom to be all the points that lie nearest to it.", "In its projected form, r²SCAN sees the spin density only along the direction that is being tested, so a tilt of the spins away from that direction has no exchange field.", "The finest k-mesh has 3,136 points. The directions' energies are summed on it by tetrahedra, which have no smearing but converge more slowly with the k-mesh. The density, the spin and orbital moments and the elements' shares have a Gaussian smearing of 0.1 eV. The PAW data and the cutoff, of 561 eV, are the defaults of the DFT code.", "The remaining notes are on the crystal's structure and ground state.", "In its magnetic order, a distortion strains the crystal by up to 0.6% and shifts atoms by up to 0.03 Å, which is averaged out in the structure that is given."]}, "run_times": {"this_property": ["r²SCAN single point (8 atoms, 392 k-points, spin-polarised): 32 s on 4 vCPUs (Intel Xeon).", "NumPy and SciPy, dipolar sum over the spin density: 4 s on 4 vCPUs (Intel Xeon).", "r²SCAN single point with force-theorem magnetic anisotropy, continued from the converged state, 2 runs (8 atoms, 392 k-points, spin-polarised): 92 s and 6.2 min (3,136-point k-mesh for the non-self-consistent bands) on 4 vCPUs (Intel Xeon).", "Together these used 33 vCPU-minutes."]}}